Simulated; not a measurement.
{"subject": "A step of wet etching: the Si–O bond of Si(OSiH₃)₂F–OSiH₃, attacked in water by NH₂OH, by its O, with 3 further water molecules", "context": "The cluster is a free molecule that stands for one site of SiO₂, with no lattice to hold it. The etchant is met in hydroxylamine strippers. Clusters and etchants are crossed systematically, so this needn't be a workable etch, and one step's rate isn't a film's etch rate.", "cluster_smiles": "F[Si:1](O[SiH3])(O[SiH3])[O:2][SiH3]", "etchant_smiles": "[OH:3]N", "numbered_atoms": "1 is the centre, 2 leaves it, and 3 or an atom like it attacks. Protons on N, O, S and halogens are free to move, so the names are of the starting forms.", "total_charge": 0, "method": {"search": "A learned potential (OrbMol-v2), with a correction for the solvent that we fitted to DFT, searched at random for the complexes, intermediates and saddles, with protons passing directly or by way of the other molecules. It kept only paths on which the named etchant breaks the named bond, though a water may bind the centre too, and which leave the cluster's other bonds whole. So an attack by another of the molecules, on another bond or on a capping group may be faster. Most of that search ran on a quicker network that we taught to copy the potential, which then refined the lowest. All structures are closed shells, so no path by way of radicals, or of the solid's own electrons and holes, was searched.", "structures_and_vibrations": "B3LYP-D4 in PySCF, in a C-PCM continuum of water with SMD's radii (but at least 2 Å for metals), then converged the lowest candidates, followed each saddle downhill to both its ends by relaxations in short steps, and gave the vibrations, by differences of its forces. Its basis is def2-SVP on H to F, and def2-TZVP on heavier atoms without the main groups' f functions, with diffuse functions on N, chalcogens and halogens. Every structure, vibration and energy here is from DFT or beyond. ", "energies": "Final energies are single points by PySCF, in the def2-TZVPD basis with density fitting, in SMD's continuum of water at 25 °C, with SMD18's radii for Br and I and at least 2 Å for each metal. Elements past Kr have def2's scalar-relativistic core potentials, and there is no other relativity, no spin–orbit coupling and no counterpoise correction. The second continuum is C-PCM, with 1.2 times the van der Waals radii (1.32 Å for H, and at least 2.4 Å for metals) and no surface tensions. The values in a vacuum are on the same structures. There most ions with two or more negative charges don't bind their last electrons, which only the basis holds in. CCSD(T) is a composite estimate of its basis limit in a vacuum, with ωB97M-V's solvation energy added: Hartree–Fock in quadruple zeta, MP2's correlation extrapolated from triple and quadruple zeta (both by PySCF), and Psi4's DLPNO-CCSD(T) less its local MP2 in triple zeta, with its normal cut-offs, but for a tight one on pairs and looser ones on triples. The bases are jun-cc-pV(n+d)Z for H, B to F and Al to Cl, cc-pwCVnZ for the d block, and aug-cc-pwCVnZ less its highest diffuse shell for the heavier p block, with core potentials from Cu on. The d block's outer cores and the heavier p block's d shells are correlated, and other cores are frozen. On 14 small reactions of ours, the local approximation was 0.014 eV (0.6% of their mean size) from canonical CCSD(T) on average, and at most 0.04 eV (3%), and bound every complex a little too weakly.", "charges_and_bond_orders": "Charges, Wiberg's bond orders (both in intrinsic atomic orbitals) and frontier levels are ωB97M-V's in SMD. Atoms are numbered by their lines in that point's own structure, and angles are in degrees.", "free_energies": "A free energy adds to each method's energy the zero-point and thermal terms of a rigid rotor and harmonic oscillator, with Grimme's free-rotor entropy for soft modes, at 1 mol/L. Each state is the lowest arrangement that was found for it, with no symmetry number or entropy of conformers, so values are for one bond. Changes of conformer and of hydrogen bonds, the moves of protons away from an intermediate's centre or within the reactants' and products' complexes, and a metal's uptake of water are all taken to be fast.", "barriers_and_rates": "The barrier is the largest rise in free energy along the path, from the separate reactants, their complex, or any intermediate that is reached before that rise's top. B3LYP-D4, with estimated thermal terms, judges which minima off the path are so reached. But where such a minimum seemed deep enough to raise the barrier, and its way in lay within about 30 kJ/mol of that top, ωB97M-V at 25 °C settles it for all methods. Every method's barrier is along the path that is lowest by ωB97M-V, which needn't be its own lowest. Rates are Eyring's, with no tunnelling or recrossing. The continuum is that of pure water at 25 °C at every temperature, which is a rough stand-in for a hot or concentrated bath, and its own entropy is counted in the energy. Bringing molecules together costs a gas's entropy here, so a barrier from the separate reactants probably grows too fast with temperature, by roughly 15 kJ/mol in 100 K, and these rates give no reliable activation energy."}, "known_errors": "These calculations missed their check against measurements, in every method. On 31 measured rates of molecules in water, ωB97M-V's barriers are 13 kJ/mol (17%) off on average, which is over a hundredfold in rate. It orders 49 of 53 clearly different pairs of molecules' rates rightly, but its differences are about as far off as the measured ones are large. Against 19 etch rates of Si, Ge and their compounds, each taken as one site's barrier, it's 27 kJ/mol (30%) off, and orders only 16 of 21 clear pairs rightly, so it doesn't predict selectivities. Its 22 activation energies are 30 kJ/mol (51%) too low on average. No molecule tested an oxidation, fluoride's attack on Si, or any bond of Si or Ge but Si–O, and nothing tested HfO₂, ZrO₂, a low-k film or any III–V compound but AlN. For Si–O bonds, ωB97M-V's barriers are 13 kJ/mol (19%) too high on average for four methylsiloxanes with H₃O⁺ and OH⁻, but 30 (30%) too low against six etch rates of silica. In our own tests, three new searches in place of the one, with an earlier and less thorough way of following them up, moved 102 barriers by 4 kJ/mol (6%) on average, 13 of them by over 10, and by at most 26. Converging and vibrating the structures again in a triple-zeta basis on every atom moved 21 smaller cases' barriers by 1.2 kJ/mol (1.4%) on average, and by at most 4. The forces leave out the grid's response. Adding it, on a finer grid, moved 34 structures' free energies by 0.3 kJ/mol on average (0.4% of a typical barrier), and by at most 3.", "separate_reactants": {"about": "The zero of every level is the cluster alone at 1 mol/L, and the etchant together with its waters at 1 mol/L, each in the continuum.", "cluster": {"centre": "Si2", "centre's_charge": 2.02, "centre's_neighbours": [{"atoms": "Si2–O7", "group": "O(Si), which leaves", "length_ang": 1.605, "bond_order": 0.75, "charge": -1.02, "hydrogen_bonds_accepted": 0}, {"atoms": "Si2–F1", "group": "F", "length_ang": 1.605, "bond_order": 0.63, "charge": -0.58, "hydrogen_bonds_accepted": 0, "angle_from_the_leaving_atom": 107}, {"atoms": "Si2–O3", "group": "O(Si)", "length_ang": 1.606, "bond_order": 0.75, "charge": -1.02, "hydrogen_bonds_accepted": 0, "angle_from_the_leaving_atom": 112}, {"atoms": "Si2–O5", "group": "O(Si)", "length_ang": 1.606, "bond_order": 0.75, "charge": -1.02, "hydrogen_bonds_accepted": 0, "angle_from_the_leaving_atom": 112}], "highest_filled_eV": -11.24, "lowest_empty_eV": 0.705}, "etchant_with_its_waters": {"molecules": "H₃NO + 3 H₂O", "highest_filled_eV": -10.059}}, "mechanism": "associative: the centre takes a new group, and the bond breaks afterwards", "lowest_path_found": [{"point": "the reactants' complex", "molecules": "Si₄H₉O₃F + H₃NO + 3 H₂O", "free_energy_at_25_C_kJ_per_mol": {"ωB97M-V": 24.0, "PBE0-D3(BJ)": 28.2, "r²SCAN-D4": 23.8, "LC-ωPBE-D3(BJ)": 26.3, "ωB97M-V in C-PCM": 31.0}, "energy_without_thermal_terms_by_ωB97M-V_kJ_per_mol": -40.1, "centre": "Si2", "centre's_charge": 2.0, "centre's_neighbours": [{"atoms": "Si2–O7", "group": "O(Si), which leaves", "length_ang": 1.608, "bond_order": 0.75, "charge": -1.01, "hydrogen_bonds_accepted": 0}, {"atoms": "Si2–F1", "group": "F", "length_ang": 1.609, "bond_order": 0.62, "charge": -0.58, "hydrogen_bonds_accepted": 0, "angle_from_the_leaving_atom": 106}, {"atoms": "Si2–O3", "group": "O(Si)", "length_ang": 1.606, "bond_order": 0.75, "charge": -1.01, "hydrogen_bonds_accepted": 0, "angle_from_the_leaving_atom": 114}, {"atoms": "Si2–O5", "group": "O(Si)", "length_ang": 1.607, "bond_order": 0.75, "charge": -1.01, "hydrogen_bonds_accepted": 0, "angle_from_the_leaving_atom": 113}]}, {"point": "saddle 1", "what": "Between the two ends of its descents, Si2–O9 forms.", "unstable_mode_per_cm": "109i", "that_mode_mostly_changes": ["Si2–O9"], "free_energy_at_25_C_kJ_per_mol": {"ωB97M-V": 41.2, "PBE0-D3(BJ)": 45.9, "r²SCAN-D4": 39.3, "LC-ωPBE-D3(BJ)": 42.6, "ωB97M-V in C-PCM": 55.3}, "energy_without_thermal_terms_by_ωB97M-V_kJ_per_mol": -27.3, "centre": "Si2", "centre's_charge": 1.95, "centre's_neighbours": [{"atoms": "Si2–O7", "group": "O(Si), which leaves", "length_ang": 1.626, "bond_order": 0.72, "charge": -1.01, "hydrogen_bonds_accepted": 0}, {"atoms": "Si2–F1", "group": "F", "length_ang": 1.643, "bond_order": 0.58, "charge": -0.6, "hydrogen_bonds_accepted": 0, "angle_from_the_leaving_atom": 100}, {"atoms": "Si2–O3", "group": "O(Si)", "length_ang": 1.616, "bond_order": 0.73, "charge": -1.01, "hydrogen_bonds_accepted": 0, "angle_from_the_leaving_atom": 119}, {"atoms": "Si2–O5", "group": "O(Si)", "length_ang": 1.619, "bond_order": 0.75, "charge": -1.01, "hydrogen_bonds_accepted": 0, "angle_from_the_leaving_atom": 116}, {"atoms": "Si2–O9", "group": "O(N)", "length_ang": 2.396, "bond_order": 0.17, "charge": -0.61, "hydrogen_bonds_accepted": 2, "angle_from_the_leaving_atom": 79}]}, {"point": "intermediate 1", "what": "an adduct", "molecules": "Si₄H₁₂NO₄F + 3 H₂O", "free_energy_at_25_C_kJ_per_mol": {"ωB97M-V": 15.0, "PBE0-D3(BJ)": 19.9, "r²SCAN-D4": 11.4, "LC-ωPBE-D3(BJ)": 15.0, "ωB97M-V in C-PCM": 23.9}, "energy_without_thermal_terms_by_ωB97M-V_kJ_per_mol": -58.8, "centre": "Si2", "centre's_charge": 1.89, "centre's_neighbours": [{"atoms": "Si2–O7", "group": "O(Si), which leaves", "length_ang": 1.656, "bond_order": 0.69, "charge": -1.02, "hydrogen_bonds_accepted": 0}, {"atoms": "Si2–F1", "group": "F", "length_ang": 1.729, "bond_order": 0.48, "charge": -0.62, "hydrogen_bonds_accepted": 0, "angle_from_the_leaving_atom": 93}, {"atoms": "Si2–O3", "group": "O(Si)", "length_ang": 1.663, "bond_order": 0.68, "charge": -1.02, "hydrogen_bonds_accepted": 0, "angle_from_the_leaving_atom": 116}, {"atoms": "Si2–O5", "group": "O(Si)", "length_ang": 1.652, "bond_order": 0.69, "charge": -1.01, "hydrogen_bonds_accepted": 0, "angle_from_the_leaving_atom": 120}, {"atoms": "Si2–O9", "group": "O(N)", "length_ang": 1.838, "bond_order": 0.46, "charge": -0.59, "hydrogen_bonds_accepted": 1, "angle_from_the_leaving_atom": 91}]}, {"point": "saddle 2", "what": "Between the two ends of its descents, H23 moves from O12 to O7.", "unstable_mode_per_cm": "503i", "that_mode_mostly_changes": ["O7–H23", "O12–H23"], "free_energy_at_25_C_kJ_per_mol": {"ωB97M-V": 70.7, "PBE0-D3(BJ)": 69.6, "r²SCAN-D4": 58.9, "LC-ωPBE-D3(BJ)": 67.8, "ωB97M-V in C-PCM": 81.8}, "energy_without_thermal_terms_by_ωB97M-V_kJ_per_mol": 4.7, "note": "By ωB97M-V, with the thermal terms, it lies under a neighbouring minimum, and so is no barrier from that side.", "centre": "Si2", "centre's_charge": 1.9, "centre's_neighbours": [{"atoms": "Si2–O7", "group": "O(Si), which leaves", "length_ang": 1.846, "bond_order": 0.43, "charge": -0.91, "hydrogen_bonds_accepted": 1}, {"atoms": "Si2–F1", "group": "F", "length_ang": 1.699, "bond_order": 0.51, "charge": -0.63, "hydrogen_bonds_accepted": 0, "angle_from_the_leaving_atom": 176}, {"atoms": "Si2–O3", "group": "O(Si)", "length_ang": 1.652, "bond_order": 0.69, "charge": -1.01, "hydrogen_bonds_accepted": 0, "angle_from_the_leaving_atom": 92}, {"atoms": "Si2–O5", "group": "O(Si)", "length_ang": 1.661, "bond_order": 0.66, "charge": -1.01, "hydrogen_bonds_accepted": 0, "angle_from_the_leaving_atom": 86}, {"atoms": "Si2–O9", "group": "O(N)", "length_ang": 1.684, "bond_order": 0.68, "charge": -0.65, "hydrogen_bonds_accepted": 0, "angle_from_the_leaving_atom": 85}], "other_changing_bonds": [{"atoms": "O7–H23", "length_ang": 1.219, "bond_order": 0.4}, {"atoms": "O12–H23", "length_ang": 1.195, "bond_order": 0.43}]}, {"point": "intermediate 2", "what": "an adduct", "molecules": "Si₄H₁₂NO₄F + 3 H₂O", "free_energy_at_25_C_kJ_per_mol": {"ωB97M-V": 72.7, "PBE0-D3(BJ)": 76.1, "r²SCAN-D4": 67.2, "LC-ωPBE-D3(BJ)": 72.9, "ωB97M-V in C-PCM": 78.6}, "energy_without_thermal_terms_by_ωB97M-V_kJ_per_mol": 2.1, "centre": "Si2", "centre's_charge": 1.91, "centre's_neighbours": [{"atoms": "Si2–O7", "group": "OH(Si), which leaves", "length_ang": 1.912, "bond_order": 0.37, "charge": -0.85, "hydrogen_bonds_accepted": 0}, {"atoms": "Si2–F1", "group": "F", "length_ang": 1.684, "bond_order": 0.53, "charge": -0.62, "hydrogen_bonds_accepted": 0, "angle_from_the_leaving_atom": 175}, {"atoms": "Si2–O3", "group": "O(Si)", "length_ang": 1.639, "bond_order": 0.7, "charge": -1.01, "hydrogen_bonds_accepted": 0, "angle_from_the_leaving_atom": 91}, {"atoms": "Si2–O5", "group": "O(Si)", "length_ang": 1.653, "bond_order": 0.67, "charge": -1.01, "hydrogen_bonds_accepted": 0, "angle_from_the_leaving_atom": 84}, {"atoms": "Si2–O9", "group": "O(N)", "length_ang": 1.676, "bond_order": 0.69, "charge": -0.65, "hydrogen_bonds_accepted": 0, "angle_from_the_leaving_atom": 83}]}, {"point": "saddle 3", "what": "Between the two ends of its descents, Si2–O7 breaks.", "unstable_mode_per_cm": "124i", "that_mode_mostly_changes": ["Si2–O7"], "free_energy_at_25_C_kJ_per_mol": {"ωB97M-V": 71.9, "PBE0-D3(BJ)": 78.3, "r²SCAN-D4": 71.1, "LC-ωPBE-D3(BJ)": 76.0, "ωB97M-V in C-PCM": 78.2}, "energy_without_thermal_terms_by_ωB97M-V_kJ_per_mol": 5.5, "note": "By ωB97M-V, with the thermal terms, it lies under a neighbouring minimum, and so is no barrier from that side.", "centre": "Si2", "centre's_charge": 1.95, "centre's_neighbours": [{"atoms": "Si2–O7", "group": "OH(Si), which leaves", "length_ang": 2.319, "bond_order": 0.18, "charge": -0.87, "hydrogen_bonds_accepted": 0}, {"atoms": "Si2–F1", "group": "F", "length_ang": 1.641, "bond_order": 0.58, "charge": -0.6, "hydrogen_bonds_accepted": 0, "angle_from_the_leaving_atom": 178}, {"atoms": "Si2–O3", "group": "O(Si)", "length_ang": 1.618, "bond_order": 0.74, "charge": -1.01, "hydrogen_bonds_accepted": 0, "angle_from_the_leaving_atom": 83}, {"atoms": "Si2–O5", "group": "O(Si)", "length_ang": 1.621, "bond_order": 0.72, "charge": -1.01, "hydrogen_bonds_accepted": 0, "angle_from_the_leaving_atom": 79}, {"atoms": "Si2–O9", "group": "O(N)", "length_ang": 1.656, "bond_order": 0.7, "charge": -0.65, "hydrogen_bonds_accepted": 0, "angle_from_the_leaving_atom": 78}]}, {"point": "the products' complex", "molecules": "Si₃H₁₀NO₄F + SiH₄O + 2 H₂O", "free_energy_at_25_C_kJ_per_mol": {"ωB97M-V": 23.4, "PBE0-D3(BJ)": 27.7, "r²SCAN-D4": 20.2, "LC-ωPBE-D3(BJ)": 24.0, "ωB97M-V in C-PCM": 31.7}, "energy_without_thermal_terms_by_ωB97M-V_kJ_per_mol": -52.8, "centre": "Si2", "centre's_charge": 1.9, "centre's_neighbours": [{"atoms": "Si2–O7", "group": "OH(Si), which leaves", "length_ang": 3.783, "bond_order": 0, "charge": -0.9, "hydrogen_bonds_accepted": 1}, {"atoms": "Si2–F1", "group": "F", "length_ang": 1.719, "bond_order": 0.49, "charge": -0.63, "hydrogen_bonds_accepted": 0}, {"atoms": "Si2–O3", "group": "O(Si)", "length_ang": 1.661, "bond_order": 0.67, "charge": -1.02, "hydrogen_bonds_accepted": 0}, {"atoms": "Si2–O5", "group": "O(Si)", "length_ang": 1.653, "bond_order": 0.68, "charge": -1.01, "hydrogen_bonds_accepted": 0}, {"atoms": "Si2–O9", "group": "O(N)", "length_ang": 1.839, "bond_order": 0.46, "charge": -0.6, "hydrogen_bonds_accepted": 1}, {"atoms": "Si2–O11", "group": "OH", "length_ang": 1.673, "bond_order": 0.7, "charge": -0.88, "hydrogen_bonds_accepted": 1}]}], "barrier": {"at_25_C_kJ_per_mol": {"ωB97M-V": 72.7, "PBE0-D3(BJ)": 78.3, "r²SCAN-D4": 71.1, "LC-ωPBE-D3(BJ)": 76.0, "ωB97M-V in C-PCM": 81.8}, "range_over_the_methods_kJ_per_mol": 10.7, "that_range_as_percent_of_ωB97M-V's_barrier": 15, "by_ωB97M-V_it_runs": "from the separate reactants to intermediate 2", "its_parts_by_ωB97M-V_kJ_per_mol": {"energy_in_a_vacuum": -0.8, "the_continuum": 2.9, "zero_point_energy": 7.9, "thermal_enthalpy": -3.0, "minus_T_times_entropy": 65.7}, "the_same_rise_by_the_structures'_B3LYP-D4_kJ_per_mol": 78.0}, "rates": [{"celsius": 25, "barrier_by_ωB97M-V_kJ_per_mol": 72.7, "log10_of_the_rate_per_second_with_1_mol_per_L_of_etchant": {"ωB97M-V": 0.1, "PBE0-D3(BJ)": -0.9, "r²SCAN-D4": 0.3, "LC-ωPBE-D3(BJ)": -0.5, "ωB97M-V in C-PCM": -1.5}, "log10_of_the_dilute_rate_constant_from_the_separate_reactants_by_ωB97M-V_L_per_mol_s": 0.1}, {"celsius": 80, "barrier_by_ωB97M-V_kJ_per_mol": 84.5, "log10_of_the_rate_per_second_with_1_mol_per_L_of_etchant": {"ωB97M-V": 0.4, "PBE0-D3(BJ)": -0.4, "r²SCAN-D4": 0.7, "LC-ωPBE-D3(BJ)": -0.1, "ωB97M-V in C-PCM": -1.1}}], "other_minima": [{"point": "intermediate 3", "what": "an adduct", "molecules": "Si₄H₁₀O₄F⁻ + H₄NO⁺ + 2 H₂O", "free_energy_at_25_C_kJ_per_mol": {"ωB97M-V": 24.7, "PBE0-D3(BJ)": 26.1, "r²SCAN-D4": 19.4, "LC-ωPBE-D3(BJ)": 22.9, "ωB97M-V in C-PCM": 27.2}, "energy_without_thermal_terms_by_ωB97M-V_kJ_per_mol": -53.1, "centre": "Si2", "centre's_charge": 1.9, "centre's_neighbours": [{"atoms": "Si2–O7", "group": "O(Si), which leaves", "length_ang": 1.748, "bond_order": 0.54, "charge": -1.01, "hydrogen_bonds_accepted": 1}, {"atoms": "Si2–F1", "group": "F", "length_ang": 1.756, "bond_order": 0.46, "charge": -0.63, "hydrogen_bonds_accepted": 0, "angle_from_the_leaving_atom": 178}, {"atoms": "Si2–O3", "group": "O(Si)", "length_ang": 1.666, "bond_order": 0.67, "charge": -1.01, "hydrogen_bonds_accepted": 0, "angle_from_the_leaving_atom": 91}, {"atoms": "Si2–O5", "group": "O(Si)", "length_ang": 1.68, "bond_order": 0.65, "charge": -1.0, "hydrogen_bonds_accepted": 1, "angle_from_the_leaving_atom": 92}, {"atoms": "Si2–O11", "group": "OH", "length_ang": 1.69, "bond_order": 0.67, "charge": -0.86, "hydrogen_bonds_accepted": 1, "angle_from_the_leaving_atom": 89}], "imaginary_modes_counted_as_real_per_cm": ["12i"]}], "net_reaction": {"about": "That bond's reaction with the neutral reagent, between separate molecules in the continuum with no explicit water, each at 1 mol/L but for water, which is pure. Against eight measured equilibria, ωB97M-V's net reactions are 28 kJ/mol (109%) too favourable for the four in which HF replaces a borate's OH, and 6 (47%) off on average for the rest.", "smiles": "F[Si](O[SiH3])(O[SiH3])O[SiH3] + NO >> NO[Si](F)(O[SiH3])O[SiH3] + O[SiH3]", "free_energy_at_25_C_kJ_per_mol": {"ωB97M-V": 19.2, "PBE0-D3(BJ)": 22.7, "r²SCAN-D4": 18.4, "LC-ωPBE-D3(BJ)": 24.5, "CCSD(T)": 20.9, "ωB97M-V in C-PCM": 22.9}, "energy_without_thermal_terms_by_ωB97M-V_kJ_per_mol": 18.9}, "other_saddles_or_held_points": {"about": "These are the structures' own B3LYP-D4 energies, with no thermal terms, above the reactants' complex. None is on the paths above.", "list": [{"between": ["intermediate 1", "an adduct"], "is_a_saddle": true, "energy_kJ_per_mol": 29.6, "changing_bonds_ang": ["Si–O 2.79"]}, {"between": ["the reactants' complex", "intermediate 3"], "is_a_saddle": true, "energy_kJ_per_mol": 31.1, "changing_bonds_ang": ["Si–O 2.21", "O–H 1.52", "O–H 1.03"]}, {"between": ["the products' complex", "an adduct"], "is_a_saddle": true, "energy_kJ_per_mol": 47.5, "changing_bonds_ang": ["Si–O 2.94"]}, {"between": ["an adduct", "an adduct"], "is_a_saddle": true, "energy_kJ_per_mol": 49.6, "changing_bonds_ang": ["O–H 1.50", "O–H 1.50", "O–H 1.27", "O–H 1.04", "O–H 1.16", "O–H 1.04"]}, {"between": ["an adduct", "an adduct"], "is_a_saddle": true, "energy_kJ_per_mol": 50.7, "changing_bonds_ang": ["O–H 1.50", "O–H 1.48", "O–H 1.04", "O–H 1.16", "O–H 1.04", "O–H 1.26"]}, {"between": ["the products' complex", "intermediate 1"], "is_a_saddle": true, "energy_kJ_per_mol": 56.2, "changing_bonds_ang": ["Si–O 2.50"]}, {"between": ["intermediate 3", "an adduct"], "is_a_saddle": true, "energy_kJ_per_mol": 59.0, "changing_bonds_ang": ["Si–O 1.97", "O–H 1.54", "O–H 1.02", "O–H 1.23", "O–H 1.03", "O–H 1.19"]}]}, "starts_in_the_search": 7327, "series": ["Si–OSiH₃, with F or OSiH₃ on the centre, in which what changes is the number of OSiH₃ groups on the centre", "Si(OSiH₃)₂R–OSiH₃, in which what changes is the group R on the centre", "Si(OSiH₃)₂F–OSiH₃ with each etchant"], "structures_ang": {"the separate cluster": ["F -1.086 2.367 -0.563", "Si -0.433 0.937 -0.238", "O 0.934 1.213 0.558", "Si 2.558 0.988 0.772", "O -1.490 0.125 0.658", "Si -1.911 -0.629 2.069", "O -0.168 0.209 -1.644", "Si -0.313 -1.086 -2.662", "H 3.202 2.317 0.859", "H 2.765 0.236 2.030", "H 3.104 0.226 -0.376", "H -2.403 -1.984 1.737", "H -2.980 0.158 2.723", "H -0.724 -0.715 2.952", "H 1.004 -1.755 -2.765", "H -0.735 -0.583 -3.988", "H -1.322 -2.026 -2.122"], "the reactants' complex": ["F 0.923 3.919 -1.108", "Si 0.362 2.514 -0.560", "O 1.656 1.693 -0.079", "Si 2.335 0.613 0.974", "O -0.371 1.798 -1.798", "Si -1.724 1.449 -2.680", "O -0.644 2.888 0.638", "Si -1.793 2.429 1.734", "O -0.701 -0.218 0.496", "N -0.772 -1.201 1.524", "O 1.558 -3.585 -1.239", "O 0.833 -3.445 1.364", "O 0.169 -1.314 -1.807", "H 1.603 0.613 2.260", "H 2.339 -0.738 0.376", "H 3.730 1.057 1.199", "H -2.436 2.710 -2.995", "H -2.613 0.557 -1.905", "H -1.290 0.787 -3.929", "H -2.922 1.764 1.047", "H -2.272 3.672 2.381", "H -1.204 1.539 2.757", "H 0.807 -0.671 -2.150", "H -1.767 -1.408 1.660", "H -0.474 -0.715 2.376", "H 1.173 -4.389 -1.619", "H 1.321 -3.610 -0.274", "H 1.597 -3.249 1.928", "H 0.260 -2.622 1.406", "H -0.373 -0.691 -0.313", "H 0.691 -2.145 -1.665"], "saddle 1": ["F -1.080 2.704 1.633", "Si -0.851 1.384 0.682", "O -0.556 0.256 1.801", "Si 0.036 -0.084 3.298", "O -2.295 1.300 -0.045", "Si -3.278 0.151 -0.718", "O 0.374 1.921 -0.242", "Si 1.855 2.649 -0.165", "O -0.423 -0.554 -0.660", "N -0.031 -0.270 -1.964", "O 2.532 -1.489 -2.127", "O -1.021 -3.144 -0.266", "O 1.960 -1.166 0.532", "H 1.315 0.632 3.515", "H 0.250 -1.545 3.384", "H -0.945 0.336 4.327", "H -3.318 -1.073 0.111", "H -2.864 -0.169 -2.104", "H -4.631 0.755 -0.762", "H 1.714 4.081 -0.517", "H 2.407 2.518 1.203", "H 2.741 1.976 -1.141", "H -0.822 -2.184 -0.429", "H 0.105 0.747 -2.075", "H 0.883 -0.735 -2.189", "H 2.530 -1.431 -1.140", "H 3.218 -0.869 -2.418", "H -0.741 -0.576 -2.646", "H -1.975 -3.170 -0.106", "H 1.043 -0.947 0.218", "H 1.868 -2.002 1.013"], "intermediate 1": ["F 0.658 1.224 -2.108", "Si 0.785 0.480 -0.552", "O 1.420 1.866 0.111", "Si 1.657 3.408 -0.424", "O 1.702 -0.751 -1.163", "Si 2.191 -1.209 -2.668", "O -0.856 0.307 -0.417", "Si -2.149 0.761 -1.330", "O 1.033 -0.358 1.064", "N 0.539 0.327 2.172", "O -2.509 -2.389 1.110", "O 0.156 -2.967 0.952", "O -2.169 -0.078 2.506", "H 2.169 4.186 0.730", "H 2.655 3.448 -1.518", "H 0.386 4.014 -0.890", "H 3.089 -0.196 -3.273", "H 1.030 -1.437 -3.563", "H 2.936 -2.481 -2.508", "H -3.369 0.363 -0.591", "H -2.171 2.230 -1.539", "H -2.140 0.080 -2.648", "H 0.518 -2.049 0.989", "H 0.776 1.330 2.087", "H 1.000 -0.043 3.014", "H -2.360 -0.935 2.042", "H -1.565 -2.680 1.026", "H -2.956 -3.107 1.583", "H 0.435 -3.308 0.089", "H -2.381 -0.239 3.438", "H -0.511 0.205 2.281"], "saddle 2": ["F 0.410 -1.054 -2.132", "Si 0.478 -0.072 -0.746", "O 0.431 -1.379 0.264", "Si 0.862 -1.761 1.803", "O 1.967 0.533 -1.169", "Si 3.093 0.268 -2.339", "O 0.532 1.101 0.678", "Si 1.785 2.161 1.004", "O -0.950 0.727 -1.142", "N -1.883 0.169 -2.074", "O -2.919 -1.929 -0.687", "O -1.529 1.352 1.909", "O -2.975 -0.773 1.745", "H 2.230 -1.270 2.102", "H 0.837 -3.239 1.914", "H -0.082 -1.189 2.791", "H 2.560 0.609 -3.680", "H 4.245 1.148 -2.034", "H 3.543 -1.146 -2.333", "H 1.967 3.153 -0.078", "H 3.047 1.446 1.283", "H 1.353 2.871 2.233", "H -0.515 1.233 1.289", "H -2.539 0.936 -2.242", "H -1.382 0.020 -2.956", "H -2.559 -1.200 -1.282", "H -2.257 -2.636 -0.723", "H -2.097 0.504 1.826", "H -2.050 2.075 1.521", "H -2.931 -1.234 0.860", "H -2.671 -1.427 2.393"], "intermediate 2": ["F 0.083 -1.024 -2.195", "Si 0.420 -0.130 -0.808", "O 0.040 -1.348 0.221", "Si 0.422 -2.039 1.660", "O 2.010 0.087 -1.205", "Si 3.042 -0.411 -2.392", "O 0.838 1.018 0.662", "Si 2.365 1.648 1.013", "O -0.737 1.039 -1.132", "N -1.841 0.746 -1.999", "O -2.801 -0.438 1.914", "O -1.122 1.621 2.104", "O -3.293 -1.150 -0.659", "H 1.811 -2.561 1.608", "H -0.519 -3.158 1.889", "H 0.322 -1.069 2.776", "H 4.374 0.143 -2.057", "H 3.117 -1.891 -2.434", "H 2.610 0.102 -3.713", "H 2.829 2.545 -0.063", "H 3.322 0.554 1.268", "H 2.151 2.426 2.256", "H 0.021 1.293 1.263", "H -2.327 1.644 -2.068", "H -1.453 0.559 -2.929", "H -3.667 -0.291 2.322", "H -2.994 -0.708 0.976", "H -1.789 0.878 2.028", "H -1.567 2.409 1.756", "H -2.876 -2.006 -0.839", "H -2.788 -0.489 -1.222"], "saddle 3": ["F -0.065 -1.245 -2.346", "Si 0.357 -0.398 -1.006", "O -0.026 -1.491 0.124", "Si 0.363 -1.936 1.669", "O 1.933 -0.146 -1.287", "Si 3.144 -0.450 -2.368", "O 0.923 0.873 0.849", "Si 2.410 1.588 1.043", "O -0.609 0.933 -1.201", "N -1.857 0.766 -1.895", "O -3.150 -0.096 1.828", "O -1.225 1.808 1.989", "O -3.380 -1.189 -0.667", "H 1.824 -1.840 1.888", "H -0.063 -3.348 1.809", "H -0.360 -1.113 2.661", "H 3.371 -1.911 -2.470", "H 2.783 0.094 -3.698", "H 4.361 0.218 -1.857", "H 2.736 2.478 -0.096", "H 3.442 0.536 1.169", "H 2.367 2.395 2.288", "H 0.108 1.273 1.293", "H -2.343 1.647 -1.707", "H -1.636 0.776 -2.896", "H -3.219 -0.544 0.946", "H -2.935 -0.802 2.456", "H -1.936 1.117 1.905", "H -1.568 2.584 1.521", "H -2.831 -0.539 -1.193", "H -2.920 -2.038 -0.751"], "the products' complex": ["F 1.380 2.365 -0.821", "Si 0.842 0.739 -0.674", "O -0.754 1.185 -0.794", "Si -1.593 2.603 -0.813", "O 1.560 0.560 0.804", "Si 2.553 1.478 1.746", "O -0.482 -1.497 2.076", "Si -0.937 -0.198 2.998", "O 0.302 -1.004 -0.451", "N -0.748 -1.456 -1.254", "O 1.639 0.291 -2.076", "O 0.885 -1.933 -3.490", "O -1.985 -3.249 0.522", "H -3.033 2.252 -0.792", "H -1.300 3.380 -2.042", "H -1.272 3.424 0.378", "H 3.761 1.897 0.995", "H 1.845 2.678 2.252", "H 2.967 0.636 2.893", "H -1.864 -0.726 4.026", "H 0.226 0.430 3.672", "H -1.624 0.828 2.176", "H 2.073 1.024 -2.538", "H -1.416 -0.680 -1.404", "H -1.552 -2.771 1.263", "H -1.235 -2.232 -0.741", "H 0.541 -1.692 -4.363", "H -0.368 -1.785 -2.173", "H -0.068 -1.291 1.196", "H 1.285 -1.106 -3.132", "H -1.630 -4.151 0.560"], "intermediate 3": ["F 2.120 1.328 -1.319", "Si 0.569 0.917 -0.605", "O -0.203 1.601 -1.914", "Si 0.265 2.246 -3.353", "O 0.981 -0.710 -0.687", "Si 2.334 -1.444 -1.302", "O -0.963 0.562 0.157", "Si -2.439 0.428 -0.560", "O 0.340 1.098 3.193", "N -0.804 0.359 2.857", "O 1.025 1.797 0.764", "O -0.725 -2.589 0.470", "O -0.336 -2.344 3.152", "H -0.976 2.584 -4.093", "H 1.050 1.275 -4.154", "H 1.060 3.483 -3.162", "H 3.556 -1.058 -0.559", "H 2.505 -1.159 -2.745", "H 2.111 -2.900 -1.127", "H -2.998 1.744 -0.956", "H -3.343 -0.167 0.458", "H -2.406 -0.463 -1.746", "H 1.922 2.158 0.707", "H -0.662 -0.658 3.108", "H -0.971 0.417 1.809", "H -1.614 0.742 3.360", "H -1.022 -2.846 3.617", "H -0.407 -3.417 0.079", "H -0.479 -2.532 2.188", "H 0.683 1.434 2.309", "H -0.176 -1.884 0.054"]}, "run_times": ["search by a learned potential (OrbMol-v2) plus a model of solvation (31 atoms): 838 s on 32 vCPUs (Intel Xeon).", "convergence of saddles, with the descents to their ends, by B3LYP-D4 in C-PCM water, in PySCF, 12 runs (31 atoms): 386 to 1,580 s each on 16 vCPUs (AMD EPYC, Intel Xeon).", "relaxation of the lowest candidates by B3LYP-D4 in C-PCM water, in PySCF, 5 runs (31 atoms): 436 to 651 s each on 16 vCPUs (AMD EPYC, Intel Xeon).", "vibrations by B3LYP-D4 in C-PCM water, in PySCF, 8 runs (31 atoms): 731 to 1,271 s each on 32 vCPUs (AMD EPYC, Intel Xeon).", "def2-TZVPD single points in PySCF, in four functionals in SMD water, and in ωB97M-V also in C-PCM and a vacuum, 12 runs (31 atoms): 664 to 1,120 s each on 8 vCPUs (AMD EPYC, Intel Xeon).", "search by a learned potential (OrbMol-v2) plus a model of solvation, 3 runs (14 to 17 atoms): 156 to 363 s each on 16 vCPUs (AMD EPYC, Intel Xeon).", "relaxation of the lowest candidates by B3LYP-D4 in C-PCM water, in PySCF, 2 runs (16 to 17 atoms): 190 to 213 s each on 8 vCPUs (AMD EPYC).", "vibrations by B3LYP-D4 in C-PCM water, in PySCF, 2 runs (16 to 17 atoms): 168 to 227 s each on 16 vCPUs (AMD EPYC).", "relaxation of the lowest candidates by B3LYP-D4 in C-PCM water, in PySCF, 3 runs (5 to 14 atoms): 17 to 138 s each on 4 vCPUs (AMD EPYC).", "vibrations by B3LYP-D4 in C-PCM water, in PySCF, 3 runs (5 to 14 atoms): 15 to 194 s each on 4 vCPUs (AMD EPYC, Intel Xeon).", "search by a learned potential (OrbMol-v2) plus a model of solvation, 2 runs (5 to 6 atoms): 18 to 72 s each on 4 vCPUs (AMD EPYC).", "def2-TZVPD single points in PySCF, in four functionals in SMD water, and in ωB97M-V also in C-PCM and a vacuum, 5 runs (5 to 17 atoms): 28 to 284 s each on 4 vCPUs (AMD EPYC)."]}